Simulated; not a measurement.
{"formula": "BiGaTe2", "space_group": "R-3m", "property": "refractive index and optical absorption", "method": {"name": "r²SCAN+rVV10 by independent particles, moved to HSE06's gap, without excitons, local fields, phonons or spin–orbit coupling", "program": "dft", "known_error": "In our test on PbTe, whose gap spin–orbit coupling nearly closes, this method falsely made it a solar cell of 28% efficiency."}, "notes": ["If p, d or f levels of Bi and Te form a band edge, spin–orbit coupling mixes them, which can shrink the spread between polarisations.", "The remaining notes are on the crystal's structure and ground state.", "Without spin–orbit coupling, the gap in r²SCAN+rVV10 of a compound of Pb, Bi or Po can be far wider than the real one, as it is in PbTe and Bi₂Te₃.", "With spin–orbit coupling a gap in r²SCAN+rVV10 is usually too narrow, so it needn't be nearer the real one than the gap without."], "caution": "Some of these results are doubtful; see the notes after them.", "structure": {"cell": {"a": 4.417, "c": 21.507}, "sites": [["Bi", "3a", 0, 0, 0], ["Ga", "3b", 0, 0, 0.5], ["Te", "6c", 0, 0, 0.2465]], "relaxed_in": "r²SCAN+rVV10", "starting_structure": "a calculated one from the Alexandria database"}, "values": {"refractive_index_at_long_wavelengths": 7.61, "electronic_permittivity": 57.9, "refractive_index_at_589_nm": 2.76, "refractive_index_at_589_nm_by_polarisation": {"across c": 2.95, "along c": 2.35}, "birefringence_at_long_wavelengths": 0.45, "birefringence_at_589_nm": 0.597, "abbe_number": null, "onset_of_direct_absorption_at_1_per_μm_eV": 0.47, "onset_above_band_gap_eV": 0.15, "onset_of_direct_absorption_at_10_per_μm_eV": 0.75, "direct_absorption_at_589_nm_per_μm": 110, "efficiency_of_an_ideal_solar_cell_0.5_μm_thick_by_direct_absorption_percent": 5.9}, "ground_state": {"method": "r²SCAN+rVV10", "program": "dft", "energy_above_hull_meV_per_atom": 111, "magnetic_order": "none"}, "notes_on_the_results": {"notes": ["Spin–orbit coupling takes much of HSE06's gap, so this spectrum, which lacks it, may be far from the real one.", "Every transition is moved up by 0.16 eV, which makes the least direct gap 0.36 eV, as in HSE06. The band gap in HSE06 is 0.32 eV, and without phonons nothing is absorbed between the two.", "The transition across r²SCAN+rVV10's least direct gap, at Γ, is allowed: its Kane energy 2|p|²/m is 12.40 eV, as a mean over polarisations (19 across c and 0.00 along c). That is summed over the 2 transitions within about 0.03 eV of the lowest.", "Some polarisation reaches 1 per μm at 0.44 eV, and at 0.57 eV all of them do, a spread of 0.12 eV. By axis, it is first reached at 0.44 eV across c and 0.57 eV along c.", "Up to 7 eV, the mean ε₂, smoothed by 0.1 eV, has peaks of 95 at 1.6 eV and 38 at 2.4 eV.", "Light of 589 nm lies above the direct gap, so the index there is the real part of a complex one, which we haven't tested and which can change fast with the wavelength. The mean index rises by 0.0484 from 656 to 486 nm, for an Abbe number of 36.3, which doesn't count, since the crystal absorbs at or near those wavelengths.", "Sunlight (AM1.5G) offers 68.6 mA/cm² above the band gap of 0.32 eV, of which a film 500 nm thick on a mirror, with no reflection at its front, absorbs 66.6. With only the radiative loss of a perfect absorber with that gap, a film's efficiency would be 5.9%.", "Spin–orbit coupling, which is left out, leaves little or no band gap, and may move the onsets too. A solar cell's efficiency could be far from this one.", "The onsets share the error of HSE06's gap. In our tests on 27 semiconductors to which it gave under 1 eV, HSE06 missed the measured gap by 0.2 eV on average.", "The remaining notes are on the crystal's structure and ground state.", "Spin–orbit coupling takes the ground state's density of states at the Fermi level from 0.00 to 0.02 per eV per atom."]}, "run_times": {"this_property": ["HSE06 single point with band energies, 4 runs (4 atoms, 108 k-points): from 12 s to 15 s (both of those: bands at 3 k-points) on 16 vCPUs (AMD EPYC), summing to 56 s.", "r²SCAN+rVV10 single point with independent-particle optics (4 atoms, 256 k-points, 52 bands, k·p interpolation between the k-points): 27 s on 4 vCPUs (AMD EPYC).", "r²SCAN+rVV10 single point with independent-particle optics (4 atoms, 256 k-points, 1 k-point for the optics, 7 empty bands): 13 s on 4 vCPUs (AMD EPYC).", "Together these used 18 vCPU-minutes."]}}